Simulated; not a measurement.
{"material": "amorphous Hf₂Si₂O₅N₂", "defect": "Pb in place of Hf", "method": "These results are calculated by density functional theory, in the hybrid HSE06 unless a key names another functional. The film is modelled by 6 periodic cells, with no surface, which were chosen from 12 for a low energy, a wide gap and few dangling bonds. First the learned potential PET-MAD-S 1.6 quenched them from the melt at about 70 K/ps, with springs to keep hot anions from pairing. r²SCAN then aged each by keeping whichever of over 100 local disturbances lowered it, and r²SCAN+rVV10 relaxed it to zero stress. Plain r²SCAN then relaxed its atoms once more. Each site is a random Hf atom of a cell. The film only relaxes about the defect, and isn't melted or annealed with it, so an impurity that was there during growth may be bonded otherwise. Our plane-wave PAW DFT code relaxed each charge at fixed volume and spin, first in r²SCAN (500 eV) from distorted starts and from the neighbouring charges' structures, and then in HSE06 (450 eV) from the best of those, at Γ. Spin–orbit coupling and zero-point motion are left out. Charged cells have Kumagai and Oba's correction, and vertical levels that of Gake et al., both in our own code, with the film's dielectric constants from perturbation theory in r²SCAN, at Γ in one to three of its cells.", "known_error": "In our tests, mostly on vacancies, H and main-group guests in oxides and nitrides, a site's thermodynamic level in HSE06 moved by 0.05 eV in VASP at the same structures (root mean square), by 0.2 in a cell four times as large, and by 0.2 with 60% more starts, which moved a mean of six sites by 0.1. Most hardly moved, and a few by 1 eV or more. Those starts moved HSE06's vertical levels by 0.4 eV, and formation energies in both HSE06 and r²SCAN by 0.2, apart from two sites in Si₃N₄. Where we compared them, HSE06's gaps of such cells lay from about 1.5 eV under measured ones (SiO₂ and AlN) to about 1 over (Nb₂O₅), so whether a level near an edge is in a real film's gap isn't settled.", "check_against_measurements": "We found no measured level of an identified defect in an amorphous nitride. In HSE06, eleven vertical levels in amorphous oxides were 0.9 eV from measured absorption, photoemission and detrapping energies (root mean square), which misses our bar of 0.6, though an absorption also has the attraction that these leave out. The error in a change was 1.2 eV, against 2.1 for predicting none. HSE06's thermodynamic levels in two silicate glasses failed against redox potentials in melts: under 80% of pairs were in order, and changes were worse than predicting none. A melt compensates each charge and these cells don't, and the errors follow the defect's charge, by about 1 eV for each unit.", "definitions": "A level is the Fermi level at which two relaxed charges are equal in energy, whatever barrier lies between them. A vertical level keeps the atoms of its first charge, and has no attraction between electron and hole. Each method's edges are its own highest filled and lowest empty levels of the same cell with nothing added. They can be tail states, and they and the film's own traps can lie on the miscoordinated atoms that a fast quench leaves. U is the level at which a charge gains an electron less that at which it loses one. It is given only at sites where every carrier is on or beside the defect, and the spin on the Pb changes in both steps with no bond between anions made or broken, so its mean needn't be the difference of the mean levels. A carrier counts as spread if under about half of it lies in a sphere of 15 atoms' volume. So small a cell can't hold a shallow, hydrogen-like state. A state with no unpaired electron is spin-restricted. Each method has its own state of each charge, which is the lowest that it found, except that one with a spread carrier has to be 0.7 eV lower to count, and one with a carrier trapped elsewhere 0.5 eV. Charges that weren't tried can be lower, as the film itself can trap further carriers. A bond is any contact within 0.45 Å of the covalent radii's sum that no third atom bridges at over 80°. Formation energies have the Fermi level at the method's own valence edge, and exchange atoms with fcc Pb and hcp Hf. They leave out what the glass itself gained, where undoing the defect shows a gain. If the Pb held all the change, its formal valence would be the charge plus 4. An atom's spin or share is that in its Voronoi cell.", "charges_tried": ["+1", "0", "−1", "−2"], "site": "6 of 6", "place_angstrom": [0.62, 0.16, 7.28], "bonds_of_the_Hf_that_was_there_in_r2scan": "O at 1.96, O at 1.96, O at 2.16, O at 2.21, O at 2.22, N at 2.37 Å", "the_host_cells_atoms_by_number_of_bonds_in_r2scan": {"Hf": {"5": 5, "6": 11, "7": 4}, "N": {"3": 12, "4": 8}, "O": {"2": 18, "3": 31, "4": 1}, "Si": {"4": 18, "5": 2}}, "structure_before_relaxing_made_from_the_r2scan_host": {"lattice_angstrom": [[11.024, -0.077, -0.093], [-0.079, 11.324, 0.432], [-0.09, 0.417, 10.899]], "positions_angstrom": {"Hf1": [6.09, 1.53, 8.98], "Hf2": [8.43, 10.49, 3.09], "Hf3": [1.58, 3.59, 2.9], "Hf4": [5.06, 10.51, 1.46], "Hf5": [4.3, 9.34, 9.01], "Hf6": [10.62, 0.95, 1.78], "Hf7": [9.83, 2.17, 5.11], "Hf8": [8.04, 10.81, 10.85], "Hf9": [10.64, 4.67, 10.72], "Hf10": [9.04, 4.27, 2.69], "Hf11": [8.97, 3.08, 8.25], "Hf12": [4.2, 6.08, 1.06], "Hf13": [1.22, 7.35, 8.74], "Hf14": [5.39, 2.86, 1.69], "Hf15": [4.66, 0.62, 5.71], "Hf16": [7.58, 7.58, 1.77], "Hf17": [5.88, 6.02, 4.32], "Hf18": [6.83, 9.03, 6.54], "Hf19": [3.32, 4.26, 9.53], "N20": [4.47, 4.18, 0.36], "N21": [9.35, 8.42, 0.52], "N22": [6.38, 4.64, 5.89], "N23": [2.34, 3.89, 4.8], "N24": [6.11, 8.58, 8.34], "N25": [2.77, 8.55, 7.94], "N26": [10.35, 4.59, 8.78], "N27": [3.22, 1.87, 6.71], "N28": [10.28, 10.21, 2.36], "N29": [0.1, 7.03, 10.56], "N30": [4.55, 11.36, 8.29], "N31": [3.53, 11.46, 4.35], "N32": [8.59, 0.63, 0.89], "N33": [2.95, 11.33, 1.57], "N34": [6.99, 7.4, 5.27], "N35": [7.08, 9.57, 1.71], "N36": [0.62, 6.29, 7.1], "N37": [1.99, 0.59, 9.16], "N38": [8.11, 6.02, 3.23], "N39": [8.09, 1.12, 8.86], "O40": [8.86, 3.36, 10.31], "O41": [8.59, 8.53, 3.56], "O42": [5.82, 3.94, 3.45], "O43": [9.76, 11.42, 6.86], "O44": [5.31, 10.02, 5.45], "O45": [4.89, 7.45, 10.23], "O46": [0.99, 9.53, 0.45], "O47": [0.25, 1.16, 10.98], "O48": [2.34, 5.95, 9.48], "O49": [0.98, 5.07, 1.56], "O50": [7.14, -0.26, 6.49], "O51": [7.63, 3.17, 1.69], "O52": [4.08, 6.22, 5.09], "O53": [8.42, 1.95, 6.56], "O54": [4.57, 9.25, 2.95], "O55": [1.57, 3.82, 7.44], "O56": [10.68, 3.61, 3.78], "O57": [8.69, 10.21, 8.87], "O58": [9.91, 6.76, 5.06], "O59": [10.83, 1.75, 8.39], "O60": [9.41, 0.84, 3.57], "O61": [9.27, 7.57, 8.9], "O62": [6.63, 5.94, 8.47], "O63": [1.45, 6.4, 4.51], "O64": [0.75, 8.58, 5.9], "O65": [3.11, 8.83, 5.13], "O66": [4.48, 4.62, 7.97], "O67": [5.93, 1.95, 5.16], "O68": [1.47, 3.31, 10.19], "O69": [11.08, 9.4, 8.26], "O70": [7.42, 7.37, 10.6], "O71": [0.76, 1.85, 5.85], "O72": [6.83, 3.38, 8.17], "O73": [10.47, 2.99, 1.45], "O74": [3.44, 2.48, 2.37], "O75": [6.36, 2.54, 10.73], "O76": [8.83, 8.86, 6.69], "O77": [1.34, 1.47, 2.88], "O78": [6.04, 11.15, 10.55], "O79": [9.16, 5.91, 11.56], "O80": [8.17, 3.26, 4.29], "O81": [3.55, 10.05, 10.79], "O82": [10.08, 3.82, 6.45], "O83": [5.72, 6.71, 2.21], "O84": [4.07, 2.23, 9.29], "O85": [0.35, 7.68, 2.18], "O86": [5.6, 0.86, 1.91], "O87": [3.16, 5.25, 2.84], "O88": [2.58, 7.16, 0.89], "O89": [2.0, 10.73, 6.64], "Si90": [8.4, 0.37, 7.3], "Si91": [9.38, 7.33, 10.55], "Si92": [3.4, 1.16, 8.24], "Si93": [4.08, 9.84, 4.34], "Si94": [0.16, 4.71, 7.44], "Si95": [0.42, 7.02, 5.6], "Si96": [2.19, 9.13, 6.43], "Si97": [6.04, 4.7, 7.55], "Si98": [2.03, 2.91, 6.14], "Si99": [2.28, 10.51, 0.27], "Si100": [2.82, 5.51, 4.44], "Si101": [0.88, 1.87, 9.71], "Si102": [1.08, 6.67, 1.13], "Si103": [9.5, 8.98, 8.13], "Si104": [6.31, 7.25, 9.37], "Si105": [10.78, 8.97, 1.37], "Si106": [2.92, 0.9, 2.57], "Si107": [7.98, 2.14, 0.44], "Si108": [8.48, 7.16, 4.46], "Si109": [6.6, 3.36, 4.82], "Pb110": [0.62, 0.16, 7.28]}}, "gap_in_hse06_ev": 4.27, "gap_in_r2scan_ev": 3.34, "levels": [{"charges": "+1/0", "above_valence_edge_in_hse06_ev": 0.78, "below_conduction_edge_in_hse06_ev": 3.49, "above_valence_edge_in_r2scan_ev": 0.18, "notes_on_hse06": ["Here a carrier lies mainly on the film's atoms beyond the defect's first neighbours at charge +1, in a trap that the film has anyway or that the defect made."]}, {"charges": "0/−1", "above_valence_edge_in_hse06_ev": 1.42, "below_conduction_edge_in_hse06_ev": 2.86, "above_valence_edge_in_r2scan_ev": 0.33}, {"charges": "−1/−2", "above_valence_edge_in_hse06_ev": 0.79, "below_conduction_edge_in_hse06_ev": 3.49, "above_valence_edge_in_r2scan_ev": 0.66}, {"charges": "0/−2", "above_valence_edge_in_hse06_ev": 1.1, "below_conduction_edge_in_hse06_ev": 3.17, "above_valence_edge_in_r2scan_ev": 0.49}], "vertical_levels": [{"from_charge": "0", "to_charge": "−1", "above_valence_edge_in_hse06_ev": 2.8, "below_conduction_edge_in_hse06_ev": 1.47}, {"from_charge": "−1", "to_charge": "0", "above_valence_edge_in_hse06_ev": 0.3, "below_conduction_edge_in_hse06_ev": 3.97}, {"from_charge": "−1", "to_charge": "−2", "above_valence_edge_in_hse06_ev": 2.48, "below_conduction_edge_in_hse06_ev": 1.8}], "u_by_charge_in_hse06_ev": {"−1": -0.63}, "states_in_hse06": [{"charge": "+1", "unpaired_electrons": 1, "carriers": "some trapped elsewhere in the film", "lowest_of_the_charges_tried_at_fermi_levels": "below 0.78 eV", "formation_energy_in_r2scan_ev": 7.95, "correction_included_in_hse06_ev": 0.43, "bonds_of_the_added_Pb": "O at 2.19, O at 2.48, O at 2.55 Å", "new_bonds_between_anions": ["N22–N34 at 1.54 Å"], "atoms_with_most_spin": [{"atom": "N26", "spin": 0.78, "from_the_added_atom_angstrom": 5.7, "bonds": "Si at 1.72, Hf at 2.07, Hf at 2.25 Å"}], "trapped_pairs": [{"what": "two holes, in a new bond", "mainly_on": [{"atom": "N22", "from_the_added_atom_angstrom": 7.7, "bonds": "N at 1.53, Si at 1.83, Si at 1.85, Hf at 2.28 Å"}, {"atom": "N34", "from_the_added_atom_angstrom": 6.7, "bonds": "N at 1.53, Si at 1.80, Hf at 2.16, Hf at 2.71 Å"}]}], "other_minima": [{"uncorrected_energy_over_this_in_hse06_ev": 0.45, "unpaired_electrons": 1}, {"uncorrected_energy_over_this_in_hse06_ev": 0.75, "unpaired_electrons": 1}], "unpaired_electrons_tried_in_either_method": [1], "starts": {"HSE06": 3, "r²SCAN": 13}, "largest_force_ev_per_angstrom": 0.028, "relaxed_positions_of_atoms_that_moved_over_0.15_angstrom": {"Hf2": [8.26, 10.45, 3.23], "Hf3": [1.39, 3.36, 2.85], "Hf5": [4.25, 9.45, 8.78], "Hf6": [10.49, 0.85, 1.7], "Hf9": [11.13, 4.71, 10.67], "Hf10": [9.1, 4.33, 2.53], "Hf12": [4.32, 6.18, 1.05], "Hf17": [5.35, 6.0, 4.22], "N22": [6.57, 5.08, 5.92], "N23": [2.29, 3.79, 4.63], "N25": [2.94, 8.03, 7.95], "N27": [3.08, 1.73, 6.61], "N28": [10.1, 10.1, 2.47], "N29": [0.27, 7.05, 10.67], "N30": [4.68, 11.61, 8.34], "N31": [3.46, 11.3, 4.36], "N34": [7.03, 6.48, 5.5], "N38": [8.45, 6.2, 3.06], "O41": [7.9, 8.6, 4.31], "O42": [5.77, 4.08, 3.56], "O44": [5.66, 10.19, 5.12], "O45": [4.73, 7.44, 10.12], "O47": [0.09, 1.04, 10.89], "O48": [1.96, 5.58, 9.68], "O49": [1.23, 5.1, 1.69], "O50": [7.2, -0.4, 6.53], "O52": [3.88, 5.85, 5.52], "O54": [4.62, 9.25, 2.79], "O55": [1.53, 3.82, 7.23], "O57": [8.86, 10.17, 8.93], "O58": [10.0, 7.16, 5.0], "O59": [10.74, 2.05, 8.42], "O61": [9.12, 7.41, 9.14], "O64": [1.3, 8.57, 5.79], "O65": [3.79, 8.43, 5.05], "O66": [4.51, 4.77, 8.06], "O67": [5.85, 2.27, 5.42], "O69": [11.08, 8.86, 8.3], "O70": [7.12, 7.43, 10.75], "O71": [0.67, 1.9, 5.55], "O73": [10.68, 2.99, 1.33], "O76": [8.76, 8.63, 6.88], "O77": [1.29, 1.28, 2.77], "O79": [9.33, 5.8, 11.5], "O81": [3.55, 10.07, 10.63], "O87": [3.55, 5.64, 3.08], "O89": [3.46, 10.13, 6.85], "Si91": [9.61, 7.25, 10.69], "Si93": [4.3, 9.8, 4.24], "Si94": [0.15, 4.69, 7.28], "Si96": [2.85, 8.67, 6.38], "Si97": [6.05, 4.86, 7.67], "Si98": [1.94, 2.83, 5.99], "Si102": [1.22, 6.71, 1.25], "Si103": [9.47, 8.77, 8.31], "Si108": [8.46, 7.01, 4.54], "Si109": [6.66, 3.55, 4.89], "Pb110": [0.87, -0.29, 6.69]}}, {"charge": "0", "unpaired_electrons": 0, "lowest_of_the_charges_tried_at_fermi_levels": "above 0.78 eV and below 1.10 eV", "formation_energy_in_r2scan_ev": 8.13, "bonds_of_the_added_Pb": "O at 2.02, O at 2.05, O at 2.28, N at 2.29, O at 2.40, O at 2.40 Å", "other_minima": [{"uncorrected_energy_over_this_in_hse06_ev": -0.49, "unpaired_electrons": 0, "carriers": "some trapped elsewhere in the film"}, {"uncorrected_energy_over_this_in_hse06_ev": 0.13, "unpaired_electrons": 2, "carriers": "some trapped elsewhere in the film"}, {"uncorrected_energy_over_this_in_hse06_ev": 0.51, "unpaired_electrons": 2, "carriers": "some trapped elsewhere in the film"}], "unpaired_electrons_tried_in_either_method": [0, 2], "starts": {"HSE06": 5, "r²SCAN": 16}, "largest_force_ev_per_angstrom": 0.028, "relaxed_positions_of_atoms_that_moved_over_0.15_angstrom": {"O61": [9.13, 7.51, 8.96], "O69": [11.08, 9.16, 8.33], "O89": [2.13, 10.74, 6.56], "Pb110": [0.68, 0.03, 7.35]}}, {"charge": "−1", "unpaired_electrons": 1, "carriers": "on or beside the defect", "formation_energy_in_r2scan_ev": 8.46, "correction_included_in_hse06_ev": 0.17, "bonds_of_the_added_Pb": "O at 2.13, O at 2.20, O at 2.43, O at 2.47, N at 2.51 Å", "atoms_with_most_spin": [{"atom": "Pb110", "spin": 0.27}, {"atom": "O43", "spin": 0.18, "from_the_added_atom_angstrom": 2.1, "bonds": "Si at 1.70, Pb at 2.13, Hf at 2.32 Å"}, {"atom": "O89", "spin": 0.16, "from_the_added_atom_angstrom": 2.2, "bonds": "Si at 1.62, Pb at 2.20, Hf at 2.38 Å"}, {"atom": "N37", "spin": 0.16, "from_the_added_atom_angstrom": 2.5, "bonds": "Si at 1.76, Si at 1.77, Si at 1.84, Pb at 2.51 Å"}], "other_minima": [{"uncorrected_energy_over_this_in_hse06_ev": -0.46, "unpaired_electrons": 1, "carriers": "some trapped elsewhere in the film"}], "unpaired_electrons_tried_in_either_method": [1], "starts": {"HSE06": 3, "r²SCAN": 17}, "largest_force_ev_per_angstrom": 0.029, "relaxed_positions_of_atoms_that_moved_over_0.15_angstrom": {"Hf15": [4.48, 0.62, 5.71], "O43": [9.72, 11.46, 6.71], "O57": [8.87, 10.22, 8.88], "O59": [10.75, 1.88, 8.46], "O61": [9.03, 7.49, 9.03], "O65": [3.24, 8.72, 5.03], "O69": [11.06, 8.97, 8.34], "O70": [7.24, 7.33, 10.74], "O89": [2.39, 10.69, 6.46], "Si96": [2.38, 9.07, 6.34], "Si103": [9.46, 8.83, 8.22], "Pb110": [0.71, -0.06, 7.22]}}, {"charge": "−2", "unpaired_electrons": 0, "carriers": "on or beside the defect", "lowest_of_the_charges_tried_at_fermi_levels": "above 1.10 eV", "formation_energy_in_r2scan_ev": 9.11, "correction_included_in_hse06_ev": 0.49, "bonds_of_the_added_Pb": "O at 2.24, O at 2.46 Å", "unpaired_electrons_tried_in_either_method": [0, 2], "starts": {"HSE06": 2, "r²SCAN": 21}, "largest_force_ev_per_angstrom": 0.043, "relaxed_positions_of_atoms_that_moved_over_0.15_angstrom": {"Hf5": [4.17, 9.45, 8.83], "Hf9": [11.02, 4.69, 10.61], "Hf15": [4.69, 0.48, 5.77], "N21": [9.35, 8.27, 0.7], "N25": [2.88, 8.02, 7.97], "N27": [3.11, 1.75, 6.65], "N29": [0.19, 7.06, 10.68], "N30": [4.68, 11.58, 8.38], "N31": [3.45, 11.29, 4.36], "N34": [7.09, 7.31, 5.4], "N38": [8.23, 6.12, 3.23], "N39": [8.03, 1.08, 8.69], "O41": [8.4, 8.72, 3.72], "O43": [9.53, 11.62, 6.64], "O44": [5.49, 10.01, 5.26], "O45": [4.65, 7.32, 10.16], "O48": [1.93, 5.59, 9.74], "O49": [1.0, 5.14, 1.7], "O52": [4.16, 6.07, 5.13], "O53": [8.19, 2.18, 6.45], "O57": [8.96, 10.08, 9.19], "O58": [10.05, 7.11, 4.98], "O59": [10.72, 1.85, 8.4], "O60": [9.38, 0.95, 3.45], "O61": [9.05, 7.4, 9.17], "O64": [1.11, 8.65, 5.91], "O65": [3.45, 8.53, 5.07], "O69": [11.08, 8.82, 8.36], "O70": [7.05, 7.39, 10.8], "O71": [0.7, 1.94, 5.6], "O72": [6.81, 3.47, 8.3], "O73": [10.65, 3.01, 1.33], "O76": [8.78, 8.82, 6.95], "O83": [5.71, 6.68, 2.36], "O89": [3.22, 10.21, 6.98], "Si90": [8.24, 0.62, 7.05], "Si91": [9.53, 7.24, 10.72], "Si93": [4.19, 9.75, 4.28], "Si95": [0.54, 7.13, 5.57], "Si96": [2.66, 8.76, 6.46], "Si102": [1.15, 6.72, 1.25], "Si103": [9.46, 8.78, 8.4], "Si104": [6.13, 7.29, 9.44], "Pb110": [0.68, -0.14, 6.9]}}]}